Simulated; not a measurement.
{"material": "amorphous Si₅₉Y₃₀Sr₁₁ oxide", "family": "silicate glasses and oxynitrides", "design": {"base": "Si", "second": "Y", "second_percent": 30, "third": "Sr", "third_percent": 11, "fourth": null, "fourth_percent": 0, "nitrogen": 0}, "nominal_atomic_percent": {"O": 63.5, "Si": 21.53, "Sr": 4.01, "Y": 10.95}, "method": "One cell of this glass, which learned potentials quenched from the melt and DFT then relaxed. One cell's values scatter about the glass's. Springs kept the hot anions from pairing. So fast a quench leaves more disorder than a real glass has, and the composition may really crystallise or unmix. VASP then calculated the cells in r²SCAN+rVV10 at one k-point, without spin. A cell counts as relaxed if no force is over 0.15 eV/Å. A learned potential proposes how the ions follow a strain or a field, and directions in which it slides are pinned. That can leave one cell's modulus a fifth too high. The moduli are Voigt's averages, an upper bound. Neighbours are counted within 1.32 times the cation's usual distance to its three nearest anions, and their means are over the cations. The mean bond length averages each kind of bond's median. The formation energy is from the elements' crystals and molecules, whose runs had their own cutoff and k-meshes, with no correction. The electrons' responses are plain r²SCAN's. The spectrum is of independent electrons on a finer mesh, with the empty bands raised by HSE06's shift. Tauc's line is fitted where α is 30,000 to 200,000 per cm, and no gap is given where it ends well below the cells' lowest transitions. The index is at 633 nm, from ε∞ in a finite field, with that spectrum's dispersion.", "check_against_measurements": {"summary": "Against measurements on dense films and bulk glasses of oxides and oxynitrides, this method's mean error, and its root-mean-square error in a change, were: density 1% low and 5% (45 cases); Young's modulus 18% low and 21% (29 cases); index 1% high and 3% (34 cases); dielectric constant κ 3% low and 37% (76 cases); Tauc gap 13% low and 23% (31 cases, and 1 with no value). Over amorphous materials of all sorts, they were 1% high and 2% for 50 bond lengths, and 1% high and 13% for 53 coordination numbers. No formation energy or thermal conductivity was compared.", "properties": {"density": {"bar": "met", "least_change_taken_as_resolved": "12%"}, "Young's modulus": {"bar": "missed, with an error in a change of 21% (23% among films), against a bar of 11% and 64% for predicting no change", "least_change_taken_as_resolved": "26%"}, "refractive index": {"bar": "missed, with an error in a change of 4.1% among films, against a bar of 3.5% and 19% for predicting no change", "least_change_taken_as_resolved": "7%"}, "dielectric constant κ": {"bar": "missed, with an error in a change of 37% (45% among films), against a bar of 15% and 90% for predicting no change", "least_change_taken_as_resolved": "45%"}, "Tauc gap": {"bar": "missed, with an error in a change of 23%, against a bar of 9% and 39% for predicting no change", "least_change_taken_as_resolved": "26%"}, "mean bond length": {"bar": "missed, with an error in a change of 2.7% among films, against a bar of 2% and 22% for predicting no change", "least_change_taken_as_resolved": "4%"}, "mean coordination number": {"bar": "missed, with an error in a change of 13% (15% among films), against a bar of 10% and 69% for predicting no change", "least_change_taken_as_resolved": "17%"}}}, "atoms_in_the_cell": {"O": 66, "Si": 22, "Sr": 4, "Y": 12}, "density_g_per_cm3": 3.596, "youngs_modulus_gpa": 84.129, "mean_coordination": 5.105, "mean_bond_length_angstrom": 2.048, "formation_energy_ev_per_atom": -3.315, "static_dielectric_constant": 9.774, "refractive_index": 1.689, "tauc_gap_ev": 6.35, "bulk_modulus_gpa": 75.43, "shear_modulus_gpa": 32.01, "electronic_dielectric_constant": 2.803, "hse06_gap_between_levels_at_gamma_ev": 5.692, "failures": [], "structure_from_the_learned_potential": {"cubic_cell_side_angstrom": 11.289, "positions_angstrom": {"O": [[6.671, 7.856, 8.545], [7.352, 6.672, 3.603], [4.283, 10.076, 4.275], [0.447, 8.861, 10.71], [7.754, 4.092, 4.32], [2.123, 2.316, 1.409], [10.106, 2.758, 0.876], [5.215, 5.132, 5.239], [3.953, 1.391, 3.083], [4.551, 5.644, 0.969], [7.468, 0.898, 4.147], [5.15, 2.579, 9.058], [4.994, 7.661, 3.845], [1.023, 4.885, 2.403], [7.729, 10.372, 2.04], [10.445, 1.153, 8.002], [4.688, 9.533, 1.832], [7.43, 1.722, 10.28], [6.604, 4.47, 7.86], [1.944, 0.85, 8.343], [0.28, 5.854, 8.954], [3.209, 7.08, 10.428], [5.011, 5.228, 9.76], [0.284, 11.041, 0.933], [0.596, 2.963, 7.097], [5.429, 4.244, 2.914], [11.134, 5.749, 0.17], [2.615, 9.553, 8.831], [7.627, 1.93, 6.686], [9.676, 0.26, 5.779], [6.76, 7.233, 5.952], [7.252, 5.198, 1.344], [7.185, 9.605, 10.77], [7.504, 7.794, 1.281], [3.988, 4.254, 7.537], [5.607, 3.341, 0.341], [9.489, 6.231, 2.463], [9.997, 10.93, 10.114], [5.69, 0.317, 6.086], [9.652, 4.767, 6.59], [9.556, 4.284, 9.622], [5.687, 2.637, 5.008], [2.705, 5.626, 5.794], [10.074, 0.685, 2.96], [2.701, 4.413, 10.753], [10.52, 9.699, 7.457], [1.445, 0.51, 3.21], [0.582, 7.548, 7.003], [0.572, 2.434, 9.799], [11.015, 9.656, 3.09], [5.222, 9.2, 6.716], [9.195, 6.8, 9.937], [5.277, 0.708, 0.288], [4.563, 6.777, 7.262], [2.657, 8.072, 2.895], [1.865, 3.045, 3.961], [8.237, 10.826, 8.008], [7.124, 1.825, 1.659], [0.313, 5.394, 4.741], [9.562, 9.137, 0.593], [9.203, 7.539, 7.457], [10.469, 3.327, 4.034], [3.216, 10.839, 6.527], [4.447, 11.279, 8.882], [7.051, 9.295, 4.363], [9.936, 8.148, 5.116]], "Si": [[0.685, 1.876, 8.291], [3.046, 10.916, 8.14], [4.595, 10.393, 5.832], [10.364, 5.666, 10.071], [0.123, 11.124, 2.574], [6.129, 4.06, 4.402], [10.441, 8.215, 6.658], [6.703, 1.458, 5.437], [2.422, 1.802, 2.916], [7.944, 9.321, 0.878], [4.027, 8.841, 3.132], [0.612, 4.11, 3.761], [3.773, 5.599, 10.749], [5.833, 7.779, 7.193], [7.966, 6.482, 2.064], [9.677, 11.091, 7.315], [5.242, 4.107, 8.597], [10.777, 10.058, 11.204], [6.519, 7.818, 4.429], [4.135, 5.435, 6.447], [5.745, 4.59, 1.352], [6.39, 1.88, 0.236]], "Sr": [[0.295, 7.506, 1.901], [3.328, 1.937, 10.573], [3.284, 5.73, 3.386], [4.729, 9.254, 10.626]], "Y": [[1.483, 7.794, 9.205], [0.787, 5.244, 6.882], [8.313, 5.627, 8.178], [6.406, 0.912, 8.42], [8.924, 2.452, 2.641], [9.015, 10.241, 4.015], [9.352, 5.906, 4.683], [5.692, 0.161, 2.547], [9.768, 2.621, 6.089], [9.649, 1.968, 10.291], [8.605, 8.874, 9.227], [0.796, 3.8, 0.488]]}}, "structure_relaxed_by_dft": {"cubic_cell_side_angstrom": 11.26, "positions_angstrom": {"O": [[6.667, 7.82, 8.525], [7.326, 6.65, 3.579], [4.256, 10.039, 4.257], [0.427, 8.832, 10.666], [7.744, 4.078, 4.32], [2.129, 2.32, 1.418], [10.082, 2.767, 0.881], [5.198, 5.132, 5.214], [3.969, 1.399, 3.093], [4.546, 5.632, 0.961], [7.465, 0.911, 4.149], [5.143, 2.557, 9.028], [4.971, 7.632, 3.828], [1.032, 4.875, 2.401], [7.7, 10.357, 2.037], [10.41, 1.159, 7.996], [4.676, 9.505, 1.817], [7.414, 1.718, 10.25], [6.583, 4.459, 7.794], [1.935, 0.851, 8.33], [0.265, 5.824, 8.924], [3.202, 7.061, 10.396], [5.015, 5.208, 9.72], [0.322, 11.005, 0.934], [0.592, 2.954, 7.065], [5.428, 4.225, 2.903], [11.123, 5.753, 0.175], [2.581, 9.522, 8.804], [7.603, 1.912, 6.697], [9.662, 0.264, 5.762], [6.747, 7.208, 5.931], [7.245, 5.176, 1.317], [7.164, 9.599, 10.731], [7.484, 7.774, 1.266], [3.962, 4.234, 7.507], [5.583, 3.322, 0.332], [9.472, 6.205, 2.467], [9.968, 10.927, 10.1], [5.67, 0.304, 6.066], [9.622, 4.76, 6.586], [9.513, 4.274, 9.624], [5.665, 2.634, 5.018], [2.688, 5.625, 5.76], [10.049, 0.689, 2.932], [2.703, 4.393, 10.714], [10.517, 9.681, 7.442], [1.451, 0.523, 3.224], [0.592, 7.522, 6.966], [0.576, 2.44, 9.779], [10.997, 9.634, 3.092], [5.196, 9.169, 6.699], [9.167, 6.794, 9.931], [5.264, 0.688, 0.279], [4.547, 6.754, 7.248], [2.636, 8.038, 2.874], [1.884, 3.055, 3.97], [8.221, 10.782, 7.986], [7.106, 1.824, 1.661], [0.295, 5.392, 4.73], [9.537, 9.131, 0.605], [9.191, 7.52, 7.436], [10.455, 3.303, 4.034], [3.185, 10.811, 6.496], [4.425, 11.231, 8.856], [7.019, 9.278, 4.339], [9.9, 8.145, 5.095]], "Si": [[0.681, 1.879, 8.27], [3.022, 10.881, 8.11], [4.569, 10.361, 5.811], [10.334, 5.658, 10.059], [0.139, 11.103, 2.574], [6.114, 4.049, 4.397], [10.426, 8.203, 6.634], [6.682, 1.452, 5.439], [2.436, 1.81, 2.928], [7.917, 9.308, 0.872], [4.006, 8.812, 3.114], [0.614, 4.102, 3.761], [3.776, 5.582, 10.709], [5.819, 7.752, 7.176], [7.952, 6.46, 2.046], [9.661, 11.067, 7.3], [5.232, 4.082, 8.552], [10.754, 10.042, 11.177], [6.496, 7.794, 4.409], [4.115, 5.42, 6.42], [5.735, 4.57, 1.342], [6.373, 1.867, 0.236]], "Sr": [[0.308, 7.487, 1.927], [3.316, 1.912, 10.553], [3.275, 5.704, 3.362], [4.706, 9.227, 10.605]], "Y": [[1.47, 7.761, 9.175], [0.785, 5.228, 6.859], [8.278, 5.621, 8.173], [6.39, 0.87, 8.422], [8.902, 2.463, 2.636], [8.993, 10.224, 4.006], [9.312, 5.913, 4.697], [5.684, 0.151, 2.55], [9.72, 2.623, 6.072], [9.615, 1.977, 10.271], [8.593, 8.848, 9.207], [0.799, 3.796, 0.486]]}}, "run_times": ["melt and quench on the learned potential PET-MAD-S 1.6 (with VASP's single points, to correct its pressure), 6 runs (96 to 104 atoms): 5,814 to 6,906 s each on 4 vCPUs (AMD EPYC).", "r²SCAN+rVV10 relaxation in VASP, 6 runs (96 to 104 atoms): 322 to 1,867 s each on 16 vCPUs (AMD EPYC, Intel Xeon).", "r²SCAN response to a field in VASP, 4 runs (96 to 104 atoms): 1,072 to 1,820 s each on 16 vCPUs (AMD EPYC, Intel Xeon).", "r²SCAN+rVV10 force constants in VASP, 4 runs (96 to 104 atoms): 803 to 1,236 s each on 16 vCPUs (AMD EPYC).", "r²SCAN+rVV10 elastic constants in VASP, 6 runs (96 to 104 atoms): 657 to 1,589 s each on 16 vCPUs (AMD EPYC, Intel Xeon).", "HSE06 levels in VASP, 4 runs (96 to 104 atoms): 234 to 418 s each on 16 vCPUs (AMD EPYC).", "r²SCAN optical spectrum in VASP, 4 runs (96 to 104 atoms): 538 to 1,116 s each on 16 vCPUs (AMD EPYC, Intel Xeon)."]}